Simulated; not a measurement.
{"formula": "Y3ZnSi2", "space_group": "Pnma", "property": "orbital make-up of the electronic states", "method": {"name": "r²SCAN, with Löwdin's projections of the states", "program": "our DFT code", "known_error": "In our tests on 61 crystals, our DFT code and VASP agreed within 0.05 eV on a centre and 1 point on a share nine times in ten, but another choice of orbitals often changes a share by 10 to 60% of itself, and typically moves a centre by 0.1 eV, or by 0.3 for an early metal's d and 0.7 for a metal's p."}, "notes": ["Our DFT code projects the states on free atoms' orbitals, made orthogonal by Löwdin's method, and our own script averages over energy, so counts and shares are approximate.", "A shell's centre is the mean energy of the middle 80% of its filled states, over all its element's atoms, and its marks are the means around their 10% and 90% points. Its count includes its share of the bonds, so a formally empty shell has one too.", "In our tests against measurement (in arXiv:1505.05245 and arXiv:2007.11150), r²SCAN put the d states of Zn and Cd 1.6 to 3.2 eV too high.", "Energies are from the Fermi level, and states are counted down to −17 eV. A shell may have gaps between its marks, so its centre is a mean and needn't be a level. Weight in a distant band can pull a mark far out, and the centre too.", "Densities of states are of both spins, and are converged to about 5%, except beside narrow peaks and in dips. Those at the Fermi level are averaged over about 0.1 eV, so beside a steep edge they take in its tail.", "The rest of the states lies in shells that aren't named, such as most elements' outer s, or in no orbital, as between the atoms. Most metals' empty p shells aren't projected on, so their neighbours' counts and shares take in part of that weight.", "The d shell of Y is wide enough to take in part of the neighbours' states, so its weight in the filled states and at the Fermi level can be too high."], "caution": "The crystal's structure or ground state is in some doubt; see the notes after the results.", "structure": {"cell": {"a": 11.403, "b": 4.148, "c": 11.526}, "sites": [["Y", "4c", 0.0581, 0.25, 0.1201], ["Y", "4c", 0.2008, 0.25, 0.8029], ["Y", "4c", 0.3741, 0.25, 0.0636], ["Zn", "4c", 0.1369, 0.25, 0.3612], ["Si", "4c", 0.3097, 0.25, 0.4953], ["Si", "4c", 0.4746, 0.25, 0.8198]], "relaxed_in": "r²SCAN", "starting_structure": "a calculated one from the Alexandria database"}, "values": {"filled_shells": {"Y 4d": {"electrons_per_atom": 2.1, "centre_eV": -1.94, "lower_mark_eV": -6.4, "upper_mark_eV": -0.3}, "Zn 3d": {"electrons_per_atom": 9.9, "centre_eV": -7.72, "lower_mark_eV": -8.2, "upper_mark_eV": -7.3}, "Si 3p": {"electrons_per_atom": 3.4, "centre_eV": -2.33, "lower_mark_eV": -4.5, "upper_mark_eV": -1.1}}, "states_at_the_fermi_level_per_eV_per_atom": 0.44, "mean_states_per_eV_per_atom_in_ranges_from_the_fermi_level": {"−1.5 to 0 eV": 0.55, "−0.3 to 0 eV": 0.4, "0 to 0.3 eV": 0.53, "0 to 1.5 eV": 0.55}, "shares_at_the_fermi_level_percent": {"Y 4d": 78, "Si 3p": 10, "Zn 3d": 1, "the rest": 12}, "states_at_the_fermi_level_per_eV_per_atom_of_its_element": {"Y 4d": 0.68, "Zn 3d": 0.015, "Si 3p": 0.13}}, "ground_state": {"method": "r²SCAN", "program": "our DFT code", "energy_above_hull_meV_per_atom": 16, "magnetic_order": "antiferromagnetic"}, "notes_on_the_results": {"notes": ["Within 1.5 eV of the Fermi level the density of states, per eV and atom and averaged over about 0.1 eV, is highest (0.94) at the lower end of that range. Within 1.5 eV of the Fermi level it is lowest (0.23) at −1.00 eV.", "The remaining notes are on the crystal's structure and ground state.", "Only some starts reach its moments, and DFT often gives such a metal moments that the real one lacks, so this one's may not be real."]}, "run_times": {"this_property": ["Our DFT code, r²SCAN single point with density of states, 2 runs (24 atoms, 81 k-points, 576-point k-mesh for the density of states, spin-polarised): 4.3 to 7.3 min each on 16 vCPUs (AMD EPYC)."]}}